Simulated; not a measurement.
{"formula": "NaMn3O8", "space_group": "C2/m", "property": "magnetic ground state among collinear orders", "method": {"name": "r²SCAN+U (U = 1.7 eV on Mn)", "program": "dft", "known_error": "On oxides and halides with a U in our tests, it told rightly whether a magnet has a net moment or is an antiferromagnet in 158 of 184, missed measured ordered moments by 0.3 μB on average, and gave an order to 10 of 11 that really have none. Its competing phases and elements may have used any of our builds. Put on one zero, their energies agreed within 0.13 meV per atom in nine of ten, but about one magnetic run in fifty ended in another state."}, "notes": ["The moments are spins alone, and a site's is that within a sphere whose radius is about 0.4 of its atom's shortest bond.", "A label such as Mn1 counts that element's sites, in the structure's order.", "The polarisation is averaged over about 0.1 eV."], "caution": "Some of these results are doubtful; see the notes after them.", "values": {"magnetic_order": "ferromagnetic", "kind_of_order_is_decided_in_this_method": false, "net_moment_μB_per_formula_unit": 6.0, "magnetisation_T": 0.47, "site_moments_μB": {"Mn1": 2.87, "Mn2": 1.32, "O1": -0.14, "O3": -0.06}, "spin_polarisation_at_fermi_level_percent": 100, "whole_band_gap_of_the_insulating_spin_eV": 2.58, "list_of_orders": [{"order": "parallel spins", "energy_meV_per_magnetic_atom": 0}, {"order": "spins opposed in none of the Mn1–Mn2 pairs at 3.28 Å, none at 3.30 Å and all of the Mn2–Mn2 pairs at 4.19 Å", "energy_meV_per_magnetic_atom": 2.8}, {"order": "spins opposed in half of the Mn1–Mn2 pairs at 3.28 Å, 1/4 at 3.30 Å and none of the Mn2–Mn2 pairs at 4.19 Å", "energy_meV_per_magnetic_atom": 28}, {"order": "spins opposed in all of the Mn1–Mn2 pairs at 3.28 Å, none at 3.30 Å and all of the Mn2–Mn2 pairs at 4.19 Å", "energy_meV_per_magnetic_atom": 28}]}, "structure": {"cell": {"a": 7.994, "b": 5.431, "c": 6.849, "beta": 93.48}, "sites": [["Na", "2a", 0, 0, 0], ["Mn", "2c", 0, 0, 0.5], ["Mn", "4i", 0.3753, 0, 0.7221], ["O", "4i", 0.237, 0, 0.5252], ["O", "4i", 0.2883, 0, 0.9252], ["O", "8j", 0.0076, 0.2425, 0.2977]], "relaxed_in": "r²SCAN+U (U = 1.7 eV on Mn)", "starting_structure": "a guess, made by putting other elements into another crystal's structure, and relaxing or resizing it with learned potentials"}, "ground_state": {"method": "r²SCAN+U", "program": "dft", "energy_above_hull_meV_per_atom": 251}, "notes_on_the_results": {"notes": ["By their coarse meshes of k-points, the list's energies can be several meV off.", "The magnetic order is undecided, since the lowest states are too close to rank with confidence. The values are for one of them.", "This is the lowest state found from 21 collinear starts. The list's distances and energies, per Mn, are from rougher runs with fewer k-points, on the structure relaxed from parallel spins. The list leaves out further states, from +29 up.", "The electrons with a U may settle in several states, and this is the lowest that a search found in this cell.", "The ground state's Fermi level lies about 0.5 eV below a gap of about 0.4 eV, with 1 hole between them for every 12 atoms. It is a half-metal, with its gap in the minority spin.", "The crystal comes out as a metal with its U, which suits insulators: a U favours moments, and an order of charges or orbitals that would open a gap can be missed."]}}